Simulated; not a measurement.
{"formula": "NaAg(NO2)2", "space_group": "Fdd2", "property": "dielectric response", "method": {"name": "r²SCAN perturbation theory, at 0 K", "program": "dft", "known_error": "In our tests against measurements, in r²SCAN, electronic permittivities under 5, in transition metals' compounds, were typically 10% off (4 crystals), and static ones under 20 were 4% off (85, mostly measured at room temperature)."}, "notes": ["The indices and the reflectance, at normal incidence, hold well below the gap and above the vibrations, and the polarisability is by Clausius and Mossotti's relation. A single permittivity is a mean over directions, and the single index and the reflectance follow from the mean electronic permittivity. The principal indices are listed lowest first, and the birefringence is their spread.", "Tensors have x along a and y in the plane of a and b, and a Born tensor is that of the atom at its site's listed position, with a row for each direction of the field. An element's sites are numbered in the structure's order.", "The listed frequencies are harmonic, at Γ and transverse, with each degenerate set given once. Stability away from Γ wasn't calculated.", "The static permittivity is for a cell that keeps its shape, so it leaves out any part from a piezoelectric strain.", "The remaining notes are on the crystal's structure and ground state.", "r²SCAN puts Cu's and Ag's filled d levels too high, so such a compound's gap is typically 0.8 to 1.5 eV too narrow, and can close."], "values": {"static_permittivity": 6.33, "electronic_permittivity": 2.82, "ionic_permittivity": 3.51, "refractive_index": 1.68, "principal_refractive_indices": [1.502, 1.692, 1.828], "birefringence": 0.325, "reflectance_below_the_gap": 0.064, "electronic_polarisability_Å3_per_formula_unit": 9.89, "static_permittivity_tensor": [[7.64, 0, 0], [0, 7.15, 0], [0, 0, 4.19]], "electronic_permittivity_tensor": [[2.26, 0, 0], [0, 3.34, 0], [0, 0, 2.86]], "born_charges_e": [{"site": "Na", "mean": 1.2, "tensor": [[1.15, -0.01, 0], [-0.06, 1.25, 0], [0, 0, 1.19]]}, {"site": "Ag", "mean": 0.96, "tensor": [[0.96, 0.03, 0], [0.06, 0.93, 0], [0, 0, 1.0]]}, {"site": "N1", "mean": 1.21, "tensor": [[-0.22, 0.14, 0], [0.84, 2.79, 0], [0, 0, 1.05]]}, {"site": "N2", "mean": 0.69, "tensor": [[-0.14, -0.33, 0], [-0.93, 2.47, 0], [0, 0, -0.26]]}, {"site": "O1", "mean": -0.9, "tensor": [[-0.44, 0.1, 0.08], [0.36, -1.77, -0.93], [-0.02, 0.22, -0.5]]}, {"site": "O2", "mean": -1.12, "tensor": [[-0.43, 0, 0.01], [-0.34, -1.95, 1.05], [0.07, 0.19, -0.99]]}], "infrared_active_frequencies_cm-1": [37, 45, 49, 60, 82, 84, 88, 97, 102, 113, 117, 129, 151, 168, 176, 182, 189, 193, 199, 205, 213, 218, 244, 298, 305, 351, 351, 838, 874, 1248, 1272, 1290, 1324, 1335, 1346], "permittivity_that_each_adds": [0.0, 0.01, 0.83, 0.19, 0.01, 0.38, 0.0, 0.31, 0.0, 0.47, 0.04, 0.0, 0.0, 0.02, 0.1, 0.11, 0.16, 0.07, 0.2, 0.0, 0.0, 0.08, 0.27, 0.01, 0.0, 0.0, 0.0, 0.01, 0.0, 0.13, 0.0, 0.08, 0.0, 0.0, 0.01], "other_optical_frequencies_cm-1": [81, 111, 131, 182, 215, 261, 841, 874, 1338, 1341], "highest_polar_longitudinal_frequency_cm-1": 1380}, "measured": ["Measured on AgNa(NO2)2 (phase not stated): static permittivity 4.5 (298 K, at 9.4 GHz)."], "structure": {"cell": {"a": 7.506, "b": 11.03, "c": 10.603}, "sites": [["Na", "8a", 0, 0, 0], ["Ag", "8a", 0, 0, 0.4864], ["N", "8a", 0, 0, 0.2782], ["N", "8a", 0, 0, 0.7559], ["O", "16b", 0.0383, 0.4084, 0.1913], ["O", "16b", 0.0303, 0.0939, 0.2156]], "relaxed_in": "r²SCAN", "starting_structure": "a measured one from the Crystallography Open Database"}, "ground_state": {"method": "r²SCAN", "program": "dft", "energy_above_hull_meV_per_atom": 143, "magnetic_order": "none"}, "notes_on_the_results": {"notes": ["Of the 3.51 that the ions add to the mean permittivity, 0.83 comes from the vibration at 49 cm⁻¹ (kinetic energy 49% Ag, 25% O and 16% N), 0.47 from that at 113 cm⁻¹ (61% O and 31% N) and 0.38 from that at 84 cm⁻¹ (65% O, 17% Na and 15% N). The polar vibrations' mean frequency, weighted by what each adds and taken over inverse squares, is 80 cm⁻¹.", "The lowest optical vibration's kinetic energy is 96% Ag, and the highest one's 53% N and 47% O."]}, "run_times": {"this_property": ["r²SCAN DFPT Γ-point phonons, permittivity and Born charges with their ground state (16 atoms, 72 k-points, further k-points of its own for the field's response): 53 s on 16 vCPUs (Intel Xeon)."]}}